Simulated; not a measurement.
{"formula": "Rb2LiNp3O12", "space_group": "R-3m", "property": "relaxed structure and formation energy", "method": {"name": "r²SCAN", "program": "dft", "known_error": "On compounds of Pa to Cm in our tests, with or without rVV10, it missed over 50 measured formation enthalpies by 0.07 to 0.08 eV per atom and 147 volumes by 2.2% on average."}, "notes": ["A learned potential took the relaxation's first steps, and DFT finished it. No distortion of lower symmetry was looked for, except any that an order of spins or orbitals brings, so the crystal may be unstable against one.", "The values with spin–orbit coupling rest on a further run, with no atom moved. All the others leave it out. With Pa to Cm we haven't tested the coupling's effect on the formation energy against measurement, and it can differ much between functionals and between programs.", "The hull is built from a list of measured and predicted phases of these elements, in the same method. Most of those were relaxed by a learned potential and then loosely by DFT, which in a few left the potential's cell as it was.", "In our tests the cohesive energies of Th to Cm missed by up to 1 eV per atom.", "A label such as O1 counts that element's sites, in the structure's order.", "The formation energy is relative to bcc Rb, bcc Li, α-Np and O₂ molecules.", "Our list of phases has no other structure of this formula, so none was compared.", "Neptunium has no stable isotope, so this crystal is radioactive.", "Where empty 5f levels set the gap, that in r²SCAN can be far narrower than a hybrid functional's, and we haven't tested it against measurement.", "With spin–orbit coupling a gap in r²SCAN is usually too narrow, so it needn't be nearer the real one than the gap without."], "values": {"formation_energy_eV_per_atom": -2.579, "energy_above_hull_meV_per_atom": 53, "cohesive_energy_eV_per_atom": 5.37, "band_gap_eV": 1.19, "gap_is_direct": true, "least_direct_gap_eV": 1.19, "density_g_per_cm3": 5.84, "volume_Å3_per_atom": 17.07, "magnetic_order": "none", "formation_energy_with_spin_orbit_eV_per_atom": -2.634, "band_gap_with_spin_orbit_eV": 0.79, "least_direct_gap_with_spin_orbit_eV": 0.79, "dimensions_of_bonding": 3, "is_polar": false, "nearest_neighbours_Å": {"Np–O": 1.81, "Li–O": 2.08, "Rb–O": 3.23}, "neighbours": {"Rb": "12 O at 3.23 to 3.79 Å [6 more O at 3.99 Å]", "Li": "6 O at 2.08 Å [LiO₆ octahedron, angles 87 to 93°]", "Np": "6 O (2 at 1.81 and 4 at 2.12 Å, the nearest two 180° apart) [NpO₆ octahedron, uneven bonds]", "O1": "2 Np at 2.12 Å (136° apart) and 3 Rb (1 at 3.23, 1 at 3.60 and 1 at 3.79 Å)", "O2": "1 Np at 1.81 Å, 1 Li at 2.08 Å and 1 Rb at 3.37 Å"}, "shortest_distances_of_other_pairs_Å": {"Li–Np": 3.66, "Np–Np": 3.94}, "lowest_mixture_of_other_formulas": [{"formula": "Rb2Np2O7", "space_group": "Imma", "share_of_atoms": 0.611, "formation_energy_eV_per_atom": -2.879, "structure_is_by_analogy": true}, {"formula": "Li2NpO4", "space_group": "Pnma", "share_of_atoms": 0.194, "formation_energy_eV_per_atom": -2.779, "structure_is_by_analogy": true}, {"formula": "NpO3", "space_group": "I4/mcm", "share_of_atoms": 0.111, "formation_energy_eV_per_atom": -2.971, "structure_is_by_analogy": true}, {"formula": "O2", "space_group": "C2/m", "share_of_atoms": 0.083, "formation_energy_eV_per_atom": -0.028, "structure_is_from": "the Materials Project"}], "energy_above_that_mixture_meV_per_atom": 53}, "structure": {"cell": {"a": 7.872, "c": 17.176}, "sites": [["Rb", "6c", 0, 0, 0.376], ["Li", "3a", 0, 0, 0], ["Np", "9d", 0.5, 0, 0.5], ["O", "18h", 0.1302, 0.8698, 0.1936], ["O", "18h", 0.1279, 0.8721, 0.9341]], "relaxed_in": "r²SCAN", "before_relaxation": {"source": "a calculated one from the Alexandria database", "space_group": "R-3m", "cell": {"a": 7.94, "c": 17.641}, "sites": [["Rb", "6c", 0, 0, 0.3755], ["Li", "3a", 0, 0, 0], ["Np", "9d", 0.5, 0, 0.5], ["O", "18h", 0.1295, 0.8705, 0.1905], ["O", "18h", 0.1309, 0.8691, 0.9341]]}}, "notes_on_the_results": {"notes": ["Through its 6 O, Li shares corners with 6 Np. Through its 6 O, Np shares corners with 2 Li and 4 Np (Np–O–Np 136°). That count leaves out Rb.", "No moments survive from a start with parallel spins.", "The band gap is direct, at Γ. The conduction bands are as low at the zone-boundary point k = (0, 0, 1.5), to within 0.01 eV. Here k is in the reciprocal axes of the conventional cell."]}, "run_times": {"relaxation_and_ground_state": ["The learned potential PET-OMat, first guess at the structure, which DFT may not use (18 atoms): 8 s on 4 vCPUs (Intel Xeon).", "r²SCAN single point, 3 runs (18 atoms): from 23 s (3×3×3 k-mesh) to 50 s (5×5×5 k-mesh) on 4 vCPUs (Intel Xeon), summing to 1.9 min.", "r²SCAN single point (18 atoms, 3×3×3 k-mesh, spin-polarised): 27 s on 16 vCPUs (Intel Xeon).", "r²SCAN relaxation (18 atoms, 3×3×3 k-mesh, 8 steps): 70 s on 4 vCPUs (Intel Xeon).", "r²SCAN single point with band energies (18 atoms, 50 k-points, bands at 50 k-points): 14 s on 16 vCPUs (Intel Xeon).", "r²SCAN single point with band energies (18 atoms, 50 k-points, bands at 12 k-points): 24 s on 4 vCPUs (Intel Xeon).", "r²SCAN+SOC single point with band energies, 2 runs (18 atoms, 3×3×3 k-mesh): 53 s (bands at 11 k-points) and 3.9 min (with a search for the band edges over many further k-points) on 16 vCPUs (Intel Xeon).", "Together these used 1.7 vCPU-hours."]}}